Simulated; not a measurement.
{"formula": "CaMgSe2", "space_group": "R3m", "property": "spin–orbit splittings at the band edges", "method": {"name": "r²SCAN with spin–orbit coupling", "program": "dft", "known_error": "In our tests on 11 semiconductors with no atom heavier than tellurium, r²SCAN's split-off energies were typically 5% under the measured ones (in Carrier and Wei, arXiv:cond-mat/0403409), while its gaps are usually too narrow, and its spin splittings have had only one test against measurement (Sakano et al., arXiv:1205.3005)."}, "notes": ["The bands, and so the gap, were made self-consistent with spin–orbit coupling, with no atom moved.", "Coordinates of k are in the reciprocal axes of the conventional cell.", "The remaining notes are on the crystal's structure and ground state.", "The gap in r²SCAN is typically 20 to 30% too narrow, by our tests."], "caution": "Some of these results are doubtful; see the notes after them.", "values": {"r²SCAN_gap_without_the_coupling_eV": 2.62, "r²SCAN_gap_with_the_coupling_eV": 2.56, "valence_top_at": "Γ", "conduction_bottom_at": "near k = (0.44, 0, 0.9)", "valence_spin_splitting_meV": 0, "valence_spin_splitting_coefficient_α_eV_Å": "under 0.05", "conduction_spin_splitting_meV": 0}, "structure": {"cell": {"a": 3.969, "c": 20.575}, "sites": [["Ca", "3a", 0, 0, 0], ["Mg", "3a", 0, 0, 0.1689], ["Se", "3a", 0, 0, 0.576], ["Se", "3a", 0, 0, 0.7589]], "relaxed_in": "r²SCAN", "starting_structure": "a calculated one from the Alexandria database"}, "ground_state": {"method": "r²SCAN", "program": "dft", "energy_above_hull_meV_per_atom": 109, "magnetic_order": "none"}, "notes_on_the_results": {"notes": ["Without the coupling, the valence edge at Γ has three levels within 301 meV. With it, the second pair of levels there lies 239 meV lower than the first, and the third 438 meV lower. The closest fit to one threefold level has a split-off energy of 243 meV. That doesn't count as a value, since levels so far apart may be unrelated, and fit by chance.", "Without the coupling, the conduction edge isn't a threefold level that lies clear of the other bands, so it gets no split-off energy.", "Spins at the valence edge: the band's two branches lie within 1 meV of each other. Near Γ they have no splitting that is linear in k, or one with a coefficient under 0.05 eV Å.", "Spins at the conduction edge: the band's two branches lie within 1 meV of each other. The edge lies 0.160 Å⁻¹ from the zone-boundary point k = (0.5, 0, 0.5), where time reversal makes them meet, and 14 meV lower than the band there. That is more than the splitting, so the edge has been moved by something else, and no linear coefficient describes it. Close to that point the band's branches part by 2αk, with α of 0.06 eV Å along [0 1 0] and next to nothing across it, which doesn't count as the edge's."]}, "run_times": {"this_property": ["r²SCAN+SOC single point with band energies (4 atoms, 108 k-points, with a search for the band edges over many further k-points): 12 s on 16 vCPUs (Intel Xeon)."]}}